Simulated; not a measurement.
{"formula": "C11H8N2", "space_group": "Cc", "property": "orbital make-up of the electronic states", "method": {"name": "r²SCAN+rVV10, with Löwdin's projections of the states", "program": "our DFT code", "known_error": "In our tests on 61 crystals, our DFT code and VASP agreed within 0.05 eV on a centre and 1 point on a share nine times in ten, but another choice of orbitals often changes a share by 10 to 60% of itself, and typically moves a centre by 0.1 eV, or by 0.3 for an early metal's d and 0.7 for a metal's p."}, "notes": ["Our DFT code projects the states on free atoms' orbitals, made orthogonal by Löwdin's method, and our own script averages over energy, so counts and shares are approximate.", "A shell's centre is the mean energy of the middle 80% of its filled states, over all its element's atoms, and its marks are the means around their 10% and 90% points. Its count includes its share of the bonds, so a formally empty shell has one too.", "Energies are from the valence-band top, and states are counted down to −12 eV. A shell may have gaps between its marks, so its centre is a mean and needn't be a level. Weight in a distant band can pull a mark far out, and the centre too.", "The shares of the highest filled and the lowest empty state are means over any states that are degenerate with them. Those within 0.3 eV can differ, since a flatter band nearby can outweigh that state.", "The rest of the states lies in shells that aren't named, such as most elements' outer s, or in no orbital, as between the atoms.", "The remaining notes are on the crystal's structure and ground state.", "In a crystal of molecules, the gap in r²SCAN+rVV10 was typically 35 to 45% narrower than by G₀W₀ in our tests."], "caution": "Some of these results are doubtful; see the notes after them.", "values": {"filled_shells": {"C 2p": {"electrons_per_atom": 2.7, "centre_eV": -5.04, "lower_mark_eV": -9.5, "upper_mark_eV": -1.1}, "H 1s": {"electrons_per_atom": 0.7, "centre_eV": -6.35, "lower_mark_eV": -10.0, "upper_mark_eV": -3.6}, "N 2p": {"electrons_per_atom": 3.6, "centre_eV": -5.07, "lower_mark_eV": -10.1, "upper_mark_eV": -0.9}}, "shares_within_0.3_eV_of_the_valence_band_top_percent": {"C 2p": 74, "N 2p": 25, "the rest": 1}, "shares_within_0.3_eV_of_the_conduction_band_bottom_percent": {"C 2p": 75, "N 2p": 19, "H 1s": 1, "the rest": 5}, "shares_of_the_highest_filled_state_percent": {"C 2p": 76, "N 2p": 23, "the rest": 1}, "shares_of_the_lowest_empty_state_percent": {"C 2p": 72, "N 2p": 20, "H 1s": 1, "the rest": 7}}, "structure": {"cell": {"a": 18.427, "b": 3.786, "c": 11.984, "beta": 111.15}, "sites": [["C", "4a", 0, 0.0675, 0], ["C", "4a", 0.0351, 0.075, 0.127], ["C", "4a", 0.107, 0.3128, 0.9797], ["C", "4a", 0.1096, 0.2113, 0.1802], ["C", "4a", 0.1457, 0.3305, 0.1036], ["C", "4a", 0.2929, 0.0809, 0.9814], ["C", "4a", 0.2982, 0.1676, 0.8708], ["C", "4a", 0.3524, 0.1586, 0.0887], ["C", "4a", 0.3641, 0.3314, 0.8655], ["C", "4a", 0.4185, 0.3245, 0.0833], ["C", "4a", 0.4249, 0.409, 0.972], ["H", "4a", 0.1357, 0.4048, 0.9203], ["H", "4a", 0.1386, 0.2209, 0.2766], ["H", "4a", 0.2042, 0.4368, 0.1389], ["H", "4a", 0.2416, 0.054, 0.4836], ["H", "4a", 0.2506, 0.1014, 0.7889], ["H", "4a", 0.3479, 0.0889, 0.1736], ["H", "4a", 0.3687, 0.398, 0.7804], ["H", "4a", 0.4984, 0.3832, 0.266], ["N", "4a", 0.0352, 0.1845, 0.9273], ["N", "4a", 0.485, 0.4302, 0.1753]], "relaxed_in": "r²SCAN+rVV10", "starting_structure": "a measured one from the Crystallography Open Database"}, "ground_state": {"method": "r²SCAN+rVV10", "program": "our DFT code", "energy_above_hull_meV_per_atom": 171, "magnetic_order": "none"}, "notes_on_the_results": {"notes": ["What a shell has below the lowest energy that is counted, as in the 2s bands of N, O and F, is left out, so its count can be short. That limit may run through a band here, so the marks and centres of N 2p may depend on it."]}, "run_times": {"this_property": ["Our DFT code, r²SCAN+rVV10 single point with density of states (42 atoms, 147 k-points, 1,125-point k-mesh for the density of states): 4.9 min on 16 vCPUs (Intel Xeon)."]}}